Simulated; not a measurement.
{"formula": "ErCuS2", "space_group": "Pnma", "property": "electronic permittivity and Born charges", "method": {"name": "HSE06 perturbation theory, with the ions held, on the structure from r²SCAN", "program": "our DFT code", "known_error": "In our tests of HSE06 on 19 crystals without moments, the electronic permittivity was typically 2% from the measured one, and at worst 35% too low, but no tested crystal had 4f in the core."}, "notes": ["The indices and the reflectance, at normal incidence, hold well below the gap and above the vibrations, and the polarisability is by Clausius and Mossotti's relation. A single permittivity is a mean over directions, and the single index and the reflectance follow from the mean electronic permittivity. The principal indices are listed lowest first, and the birefringence is their spread.", "Tensors have x along a and y in the plane of a and b, and a Born tensor is that of the atom at its site's listed position, with a row for each direction of the field. An element's sites are numbered in the structure's order.", "The structure's stability wasn't tested in HSE06.", "The remaining notes are on the crystal's structure and ground state.", "Er is calculated as trivalent, with its 4f electrons held in the core, so their moment and levels are left out. Its PAW file is pslibrary's, regenerated with an added f projector that was set by agreement with VASP.", "r²SCAN puts Cu's and Ag's filled d levels too high, so such a compound's gap is typically 0.6 to 1.1 eV too narrow, and can close."], "structure": {"cell": {"a": 13.278, "b": 3.911, "c": 6.214}, "sites": [["Er", "4c", 0.1341, 0.25, 0.0003], ["Cu", "4c", 0.4556, 0.25, 0.1215], ["S", "4c", 0.2956, 0.25, 0.2595], ["S", "4c", 0.4603, 0.25, 0.744]], "relaxed_in": "r²SCAN", "starting_structure": "a measured one from the Crystallography Open Database"}, "values": {"electronic_permittivity": 6.35, "refractive_index": 2.52, "principal_refractive_indices": [2.434, 2.557, 2.564], "birefringence": 0.13, "reflectance_below_the_gap": 0.186, "electronic_polarisability_Å3_per_formula_unit": 12.3, "electronic_permittivity_tensor": [[5.92, 0, 0], [0, 6.57, 0], [0, 0, 6.54]], "born_charges_e": [{"site": "Er", "mean": 4.04, "tensor": [[3.97, 0, 0.23], [0, 4.32, 0], [0.36, 0, 3.82]]}, {"site": "Cu", "mean": 0.7, "tensor": [[0.6, 0, -0.03], [0, 0.81, 0], [-0.01, 0, 0.68]]}, {"site": "S1", "mean": -2.4, "tensor": [[-2.54, 0, -1.03], [0, -2.44, 0], [-0.96, 0, -2.22]]}, {"site": "S2", "mean": -2.33, "tensor": [[-2.03, 0, -0.27], [0, -2.7, 0], [-0.1, 0, -2.28]]}]}, "ground_state": {"method": "r²SCAN", "program": "our DFT code", "energy_above_hull_meV_per_atom": 0, "magnetic_order_without_4f_moments": "none"}, "notes_on_the_results": {"notes": ["The field's first k-mesh was too coarse, so HSE06's response is from a finer one."]}, "run_times": {"this_property": ["Our DFT code, HSE06 single point (16 atoms, 12 k-points): 52 s on 16 vCPUs (AMD EPYC).", "Our DFT code, HSE06 DFPT permittivity and Born charges with their ground state (16 atoms, 12 k-points): 17 min on 16 vCPUs (AMD EPYC).", "Our DFT code, HSE06 DFPT permittivity and Born charges with their ground state (16 atoms, 64 k-points): 36 min on 32 vCPUs (AMD EPYC).", "Our DFT code, r²SCAN DFPT permittivity and Born charges with their ground state (16 atoms, 12 k-points): 2.2 min on 4 vCPUs (AMD EPYC).", "Our DFT code, r²SCAN DFPT permittivity and Born charges with their ground state (16 atoms, 48 k-points, 384-point k-mesh for the field's response in a reduced basis): 4.0 min on 16 vCPUs (AMD EPYC).", "Together these used 25 vCPU-hours."]}}